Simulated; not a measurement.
{"formula": "CsPtO2", "space_group": "Cmcm", "property": "band gap", "method": {"name": "HSE06, without phonons or spin–orbit coupling", "program": "dft", "known_error": "We have no test on such magnets, and in our tests on 44 magnetic insulators of 3d metals HSE06 missed the measured gap by 0.7 eV on average."}, "notes": ["Whether the gap is direct is judged in the zone of the magnetic cell, which is twice as large as the crystal's primitive cell and folds its bands.", "Spin–orbit coupling, which is left out, may change this gap.", "The remaining notes are on the crystal's structure and ground state.", "r²SCAN+rVV10 can choose the wrong magnetic order, or give one to a crystal that really has none."], "caution": "The crystal's structure or ground state is in some doubt; see the notes after the results.", "structure": {"cell": {"a": 5.104, "b": 12.312, "c": 6.063}, "sites": [["Cs", "4c", 0, 0.1915, 0.25], ["Pt", "4c", 0, 0.4971, 0.25], ["O", "8f", 0, 0.3982, 0.5056]], "relaxed_in": "r²SCAN+rVV10", "starting_structure": "a calculated one from the Alexandria database"}, "values": {"band_gap_eV": 1.64, "gap_type": "direct", "least_direct_gap_eV": 1.64, "band_gap_with_spin_orbit_eV": null, "sizes_of_the_largest_moments_within_atomic_spheres_μB": {"Pt": 0.32, "O": 0.24}}, "ground_state": {"method": "r²SCAN+rVV10", "program": "dft", "energy_above_hull_meV_per_atom": 42, "band_gap_eV": 0.63, "band_gap_with_spin_orbit_eV": 0.55, "magnetic_order": "antiferromagnetic"}, "notes_on_the_results": {"notes": ["HSE06 with spin–orbit coupling isn't set up here for magnets. The change that the coupling makes in r²SCAN+rVV10 would leave a gap of 1.56 eV, but what it does to this partly filled shell there needn't hold in HSE06.", "The remaining notes are on the crystal's structure and ground state.", "In its magnetic order, a distortion strains the crystal by up to 0.7% and shifts atoms by up to 0.01 Å, which is averaged out in the structure that is given."]}, "run_times": {"this_property": ["HSE06 single point with band energies (16 atoms, 24 k-points, bands at 10 k-points, spin-polarised): 50 s on 16 vCPUs (Intel Xeon)."]}}